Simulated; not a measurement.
{"formula": "AgCuF6", "space_group": "P312", "property": "refractive index and optical absorption", "method": {"name": "r²SCAN by independent particles, moved to HSE06's gap, without excitons, local fields, phonons or spin–orbit coupling", "program": "dft", "known_error": "We have no test on magnets, and in our tests on 54 other crystals with direct gaps over 1.2 eV, it missed the refractive index measured below the gap by 3% on average."}, "notes": ["The onsets share the error of HSE06's gap. In our tests on 44 magnetic insulators of 3d metals, HSE06 missed the measured gap, mostly an edge of absorption, by 0.7 eV on average, and was usually too wide.", "Coordinates of k are in the reciprocal axes of the conventional cell.", "The remaining notes are on the crystal's structure and ground state.", "r²SCAN can choose the wrong magnetic order, or give one to a crystal that really has none."], "caution": "Some of these results are doubtful; see the notes after them.", "values": {"refractive_index_at_long_wavelengths": 2.28, "electronic_permittivity": 5.21, "refractive_index_at_589_nm": 2.58, "refractive_index_at_589_nm_by_polarisation": {"across c": 2.5, "along c": 2.72}, "birefringence_at_long_wavelengths": 0.156, "birefringence_at_589_nm": 0.226, "abbe_number": null, "onset_of_direct_absorption_at_1_per_μm_eV": 2.95, "onset_above_band_gap_eV": 0.69, "onset_of_direct_absorption_at_10_per_μm_eV": 3.13, "direct_absorption_at_589_nm_per_μm": 0, "efficiency_of_an_ideal_solar_cell_0.5_μm_thick_by_direct_absorption_percent": 3.7}, "structure": {"cell": {"a": 4.852, "c": 4.649}, "sites": [["Ag", "1a", 0, 0, 0], ["Cu", "1d", "1/3", "2/3", 0.5], ["F", "6l", 0.019, 0.3515, 0.2635]], "relaxed_in": "r²SCAN", "starting_structure": "a calculated one from the Alexandria database"}, "ground_state": {"method": "r²SCAN", "program": "dft", "energy_above_hull_meV_per_atom": 12, "magnetic_order": "ferrimagnetic"}, "notes_on_the_results": {"notes": ["Every transition is moved up by 1.74 eV, which makes the least direct gap 2.94 eV, as in HSE06. The band gap in HSE06 is 2.26 eV, and without a phonon or the flip of a spin nothing is absorbed between the two.", "The transition across r²SCAN's least direct gap, at a point near k = (0.34, 0.33, 0.21), is weak: its Kane energy 2|p|²/m is 0.19 eV, as a mean over polarisations (0.28 across c and 0.00 along c). No transition at that point up to 3.0 eV higher has a mean Kane energy of 1 eV.", "Some polarisation reaches 1 per μm at 2.94 eV, and at 3.09 eV all of them do, a spread of 0.15 eV. By axis, it is first reached at 2.94 eV across c and 3.09 eV along c.", "Up to 10 eV, the mean ε₂, smoothed, has peaks of 15 at 3.4 eV and 8.1 at 4.5 eV.", "The mean index rises by 0.3291 from 656 to 486 nm, for an Abbe number of 4.8, which doesn't count, since with the flip of a spin the crystal could absorb some of that light across its band gap.", "Sunlight (AM1.5G) offers 9.6 mA/cm² above the band gap of 2.26 eV, of which a film 500 nm thick on a mirror, with no reflection at its front, absorbs 2.1 by direct transitions. With only the radiative loss of a perfect absorber with that gap, a film's efficiency would be 3.7%. That is as uncertain as the absorption near the edge.", "The shift exceeds the gap that it corrects, so the strength of the absorption near the edge is uncertain. Where that absorption is strong, the index is uncertain too, even at long wavelengths. In a magnet one shift for all transitions is crude, and those within an ion's own shell, which colour many such crystals, are missing.", "The remaining notes are on the crystal's structure and ground state.", "Another structure of this formula, one from Alexandria in space group R-3, lies 11 meV per atom below the crystal.", "Without a U, the gap in r²SCAN of a compound with moments on an open d shell can be several times too narrow."]}, "run_times": {"this_property": ["HSE06 single point with band energies (8 atoms, 81 k-points, bands at 9 k-points, spin-polarised): 31 s on 16 vCPUs (AMD EPYC).", "r²SCAN single point with independent-particle optics, 2 runs (8 atoms, 8×8×8 k-mesh, spin-polarised): 74 s (1 k-point for the optics, 11 empty bands) and 5.1 min (23 empty bands) on 4 vCPUs (AMD EPYC).", "Together these used 34 vCPU-minutes."]}}